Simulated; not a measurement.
{"formula": "ZrInBi2", "space_group": "P4/mmm", "property": "orbital make-up of the electronic states", "method": {"name": "r²SCAN+rVV10, with Löwdin's projections of the states", "program": "our DFT code", "known_error": "In our tests on 61 crystals, our DFT code and VASP agreed within 0.05 eV on a centre and 1 point on a share nine times in ten, but another choice of orbitals often changes a share by 10 to 60% of itself, and typically moves a centre by 0.1 eV, or by 0.3 for an early metal's d and 0.7 for a metal's p."}, "notes": ["Our DFT code projects the states on free atoms' orbitals, made orthogonal by Löwdin's method, and our own script averages over energy, so counts and shares are approximate.", "A shell's centre is the mean energy of the middle 80% of its filled states, over all its element's atoms, and its marks are the means around their 10% and 90% points. Its count includes its share of the bonds, so a formally empty shell has one too.", "Energies are from the Fermi level, and states are counted down to −17 eV. A shell may have gaps between its marks, so its centre is a mean and needn't be a level. Weight in a distant band can pull a mark far out, and the centre too.", "Densities of states are of both spins, and are converged to about 5%, except beside narrow peaks and in dips. Those at the Fermi level are averaged over about 0.1 eV, so beside a steep edge they take in its tail.", "The rest of the states lies in shells that aren't named, such as most elements' outer s, or in no orbital, as between the atoms. Most metals' empty p shells aren't projected on, so their neighbours' counts and shares take in part of that weight.", "These states are calculated without spin–orbit coupling, which would split Bi 6p and In 5p."], "values": {"filled_shells": {"Zr 4d": {"electrons_per_atom": 3.2, "centre_eV": -1.9, "lower_mark_eV": -6.0, "upper_mark_eV": -0.4}, "In 5s": {"electrons_per_atom": 1.4, "centre_eV": -5.04, "lower_mark_eV": -7.9, "upper_mark_eV": -1.6}, "In 5p": {"electrons_per_atom": 1.7, "centre_eV": null, "lower_mark_eV": null, "upper_mark_eV": -0.7}, "Bi 6s": {"electrons_per_atom": 1.7, "centre_eV": -11.09, "lower_mark_eV": -12.7, "upper_mark_eV": -5.3}, "Bi 6p": {"electrons_per_atom": 3.3, "centre_eV": -3.26, "lower_mark_eV": -6.7, "upper_mark_eV": -1.0}}, "states_at_the_fermi_level_per_eV_per_atom": 0.43, "mean_states_per_eV_per_atom_in_ranges_from_the_fermi_level": {"−1.5 to 0 eV": 0.52, "−0.3 to 0 eV": 0.45, "0 to 0.3 eV": 0.47, "0 to 1.5 eV": 0.69}, "shares_at_the_fermi_level_percent": {"Zr 4d": 44, "Bi 6p": 30, "In 5p": 13, "Bi 6s": 5, "In 5s": 4, "the rest": 3}, "states_at_the_fermi_level_per_eV_per_atom_of_its_element": {"Zr 4d": 0.76, "In 5s": 0.07, "In 5p": 0.23, "Bi 6s": 0.043, "Bi 6p": 0.26}}, "structure": {"cell": {"a": 3.997, "c": 6.525}, "sites": [["Zr", "1a", 0, 0, 0], ["In", "1b", 0, 0, 0.5], ["Bi", "2h", 0.5, 0.5, 0.2346]], "relaxed_in": "r²SCAN+rVV10", "starting_structure": "a calculated one from the Alexandria database"}, "ground_state": {"method": "r²SCAN+rVV10", "program": "our DFT code", "energy_above_hull_meV_per_atom": 97, "magnetic_order": "none"}, "notes_on_the_results": {"notes": ["Part of In 5p lies far down, among the s bands, which pull its lower mark down to −11.9 eV, and can pull its centre too, which comes out at −4.37 eV, so neither is given as a value.", "Within 1.5 eV of the Fermi level the density of states, per eV and atom and averaged over about 0.1 eV, is highest (0.89) at +0.95 eV. Within 1.5 eV of the Fermi level it is lowest (0.43) at the Fermi level."]}, "run_times": {"this_property": ["Our DFT code, r²SCAN+rVV10 single point with density of states (4 atoms, 486 k-points, 2,890-point k-mesh for the density of states): 20 s on 4 vCPUs (AMD EPYC)."]}}